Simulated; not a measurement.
{"material": "amorphous SiO₂/largely crystalline HfO₂ with an oxide layer of 75% Tc and 25% Be", "family": "dipole layers between amorphous silica and largely crystalline hafnia", "design": {"dopant": "Be", "codopant": "Tc", "share": 75}, "added_cations_1e14_per_cm2": {"Be": 1.81, "Tc": 5.44}, "method": "Learned potentials made this structure. NEP89 quenched the two films, and PET-MAD relaxed them, and then, with every mass set to 25 u, melted the middle of the stack at 5000 K, held it at 3200 K for 4.5 ps, cooled it to 1400 K in 9 ps and then to 100 K, and relaxed it. r²SCAN at 500 eV (PAW, Γ point, dipole correction) then relaxed it for up to 12 steps, towards 0.12 eV/Å. Atoms tagged 0 stayed where the potentials put them, and those tagged 2 moved as one body. The undoped stacks' and crystalline oxides' values were calculated beforehand in the DFT code, with the same PAW files. A threshold shift is the vacuum step of a blank, which is the same stack with a layer of HfO₂, less this stack's. In trials with Tc alone, no chain of bonds joined the silica to the hafnia in 8 of 11 cells. The shift of such a cell is that of two separate faces with the oxide between them, and not of a bonded gate stack.", "check_against_measurements": "This method missed its check: for six elements, differences between mean shifts were 0.32 V off, where 0.25 was allowed and predicting no change gives 0.44. That supports a large change's direction, and not its size. The other quantities are unchecked. No measured shift was compared for Be. No measured shift was compared for Tc.", "limits": "There is no silicon channel, gate metal or fixed charge, and the layer was put at the interface by hand. The potentials have no explicit long-range electrostatics. PET-MAD's energies favour large dipoles more than r²SCAN's do, so it probably exaggerates differences between layers. The slab's free faces can set its gap. The melt's height is fixed by an assumed volume for each oxide, which the added thickness mostly repeats.", "note": "This is one small glass. Its step scatters from glass to glass by 0.6 to 1.2 V, depending on the layer, so only the mean of many is a prediction. A state's shares are as the DFT code divides it among the atoms, and another division would give other shares.", "zero_of_the_shifts": "The blank only adds HfO₂ to HfO₂, which should shift nothing, yet its vacuum step lies 0.26 ± 0.05 V from that of the stack with no layer, for an unknown cause. So the zero of these shifts is unsure by about that much, and those from the blank were mostly more negative than the measured ones.", "left_out_of_the_mean_because": "the gap was under 0.2 eV", "r2SCAN": {"vacuum_step_hafnia_less_silica_eV": -1.78, "slab_gap_eV": 0.01, "highest_filled_state_shares": {"O": 0.46, "Si": 0.0, "Hf": 0.02, "Tc": 0.52, "Be": 0.0}, "lowest_empty_state_shares": {"O": 0.96, "Si": 0.04, "Hf": 0.0, "Tc": 0.0, "Be": 0.0}, "threshold_shift_V": -0.061, "largest_force_left_eV_per_angstrom": 0.273, "dopants": {"Be": {"effective_coordination_number": 2.99, "oxygen_bond_angstrom": 1.539, "share_of_its_oxygens_on_Si": 0.5, "share_of_its_oxygens_on_Hf": 0.33}, "Tc": {"effective_coordination_number": 4.04, "oxygen_bond_angstrom": 1.749, "share_of_its_oxygens_on_Si": 0.04, "share_of_its_oxygens_on_Hf": 0.56}}, "Si_O_Si_bridges": 46, "oxygens_on_one_Si": 5, "O_O_bonds": 0}, "structure_from_the_learned_potentials": {"cell_angstrom": [10.5, 10.5, 31.0], "elements": "O Si O Si O O Si Si O Si O Si O O O O Si O O O O Si Si O O O Si O O O O O Si O O O O Si O O O O Si O O Si Si Si O O O Si O O Si O O O O O O Si Si O O O O O Si Si Si Si O Hf O O Hf O O O Hf Hf O O O Hf O Hf O Hf O O Hf O O O O Hf O O O O O Hf Hf O O Hf Hf O O Hf Hf O Hf O O Hf O O O O O O O O Hf O Hf O Hf O O O O O O Hf O O O Hf Hf Hf O O O Tc O O O Be O O O Tc O Tc Be O O O O Tc Tc O O O O O Tc O O O O", "tags": "0011100001111100010101111001100101010111011010111111001101100000000000111122222221121211112122221211111121212222222221211112222111221212111121111111111111111111111111111111111", "positions_angstrom": [[10.264, 2.8, 5.278], [2.263, 7.018, 6.822], [1.343, 8.64, 19.788], [6.77, 0.042, 12.136], [2.068, 5.725, 10.559], [3.798, 2.827, 8.067], [10.419, 5.594, 7.318], [8.931, 3.667, 5.787], [3.517, 6.931, 5.819], [7.343, 7.856, 11.924], [6.825, 1.928, 9.455], [3.562, 2.502, 9.651], [7.652, 3.84, 11.229], [3.41, 8.019, 10.65], [2.628, 7.058, 8.403], [5.298, 7.05, 7.643], [6.586, 6.3, 8.235], [7.522, 9.222, 12.821], [7.691, 7.498, 8.3], [8.972, 5.941, 10.057], [1.378, 5.684, 6.639], [1.618, 1.079, 11.386], [4.29, 7.65, 11.967], [9.276, 2.416, 9.793], [2.785, 0.445, 12.239], [4.754, 1.205, 6.126], [3.985, 2.627, 6.463], [6.458, 10.11, 10.585], [10.357, 3.962, 13.82], [5.816, 10.239, 8.096], [1.142, 0.468, 5.908], [8.49, 8.018, 10.799], [9.658, 3.0, 8.348], [3.953, 8.685, 13.132], [2.437, 2.69, 5.914], [2.31, 4.215, 12.678], [10.167, 6.987, 8.094], [7.642, 5.409, 10.84], [4.078, 6.031, 12.212], [1.941, 2.598, 14.705], [7.506, 3.908, 5.0], [0.869, 8.057, 10.211], [5.884, 0.594, 9.465], [3.308, 9.922, 7.218], [0.487, 0.066, 10.824], [5.055, 7.336, 6.056], [0.318, 9.492, 9.657], [9.013, 7.497, 9.238], [6.436, 5.669, 9.746], [5.42, 0.407, 12.883], [9.348, 9.173, 9.098], [3.142, 4.933, 11.478], [1.452, 8.335, 6.314], [1.031, 9.946, 8.315], [2.218, 7.215, 9.941], [4.451, 1.178, 9.911], [5.306, 8.948, 5.832], [2.091, 2.031, 10.136], [7.539, 6.243, 12.271], [5.923, 6.235, 5.19], [10.247, 4.506, 8.5], [1.723, 9.815, 6.893], [6.281, 4.722, 5.762], [6.855, 5.044, 7.251], [4.933, 3.802, 5.834], [8.547, 2.899, 7.169], [9.44, 5.187, 6.096], [0.447, 2.175, 7.763], [0.943, 2.064, 6.193], [4.836, 10.209, 6.791], [1.309, 3.19, 13.338], [7.878, 2.354, 10.616], [5.809, 7.836, 11.479], [7.41, 9.477, 19.151], [0.703, 6.335, 25.936], [0.698, 8.777, 25.998], [9.452, 2.389, 25.575], [2.449, 6.384, 23.977], [4.198, 6.334, 25.934], [2.45, 1.137, 23.993], [2.449, 7.63, 25.566], [1.116, 1.903, 19.633], [0.883, 0.539, 17.96], [9.449, 9.109, 24.184], [10.108, 2.656, 16.293], [5.952, 2.389, 25.575], [4.085, 10.36, 22.34], [5.845, 0.638, 21.767], [5.623, 1.453, 15.379], [2.351, 9.478, 21.676], [5.946, 6.388, 23.977], [5.074, 2.189, 17.92], [0.702, 4.972, 24.459], [2.45, 3.855, 24.178], [7.7, 8.777, 26.0], [0.7, 3.534, 25.994], [7.654, 0.001, 22.407], [9.45, 7.633, 25.568], [5.804, 5.815, 20.162], [0.615, 10.264, 22.296], [6.727, 7.654, 18.811], [7.756, 4.829, 22.313], [8.348, 2.485, 21.463], [10.224, 7.751, 20.557], [4.2, 10.223, 24.476], [1.09, 7.667, 22.009], [9.452, 6.385, 23.981], [9.61, 4.14, 21.609], [7.701, 10.225, 24.478], [5.951, 3.859, 24.18], [7.701, 1.092, 25.952], [2.45, 2.387, 25.576], [0.7, 10.224, 24.476], [9.454, 3.855, 24.176], [7.703, 4.971, 24.457], [0.703, 1.09, 25.952], [4.198, 8.775, 25.996], [9.414, 0.78, 21.798], [4.201, 1.089, 25.951], [4.184, 5.05, 22.324], [1.857, 2.908, 17.919], [6.956, 3.578, 19.717], [7.867, 5.352, 18.29], [5.951, 9.113, 24.188], [7.704, 3.534, 25.99], [5.95, 1.141, 23.993], [5.949, 7.631, 25.566], [0.209, 0.108, 15.423], [4.843, 7.652, 19.991], [8.891, 9.196, 20.509], [4.2, 4.971, 24.459], [2.449, 9.11, 24.185], [9.764, 7.249, 18.457], [9.451, 1.136, 23.995], [9.626, 5.844, 20.458], [7.698, 6.336, 25.93], [1.159, 8.531, 16.95], [2.306, 9.593, 18.374], [0.843, 4.949, 22.318], [5.356, 2.489, 21.439], [4.199, 3.532, 25.992], [5.943, 4.332, 21.607], [1.467, 1.729, 16.386], [2.467, 6.117, 21.946], [2.446, 0.398, 20.064], [3.096, 6.051, 19.923], [9.478, 8.153, 15.322], [9.641, 5.47, 18.261], [1.117, 5.342, 18.389], [3.915, 8.489, 18.502], [7.98, 2.128, 17.664], [4.021, 10.208, 12.761], [0.74, 2.066, 12.37], [7.801, 1.315, 11.866], [8.619, 1.716, 14.253], [9.147, 3.151, 14.897], [5.839, 9.353, 20.504], [10.158, 9.253, 16.362], [6.848, 6.158, 19.09], [6.985, 0.912, 19.838], [9.596, 1.128, 19.693], [6.126, 10.184, 17.477], [0.35, 2.401, 21.447], [5.053, 0.909, 16.842], [2.66, 4.629, 18.839], [3.9, 4.659, 17.721], [9.845, 5.232, 16.615], [3.918, 3.817, 10.57], [3.264, 0.434, 16.746], [2.564, 3.464, 20.178], [8.115, 2.344, 19.331], [7.809, 4.071, 15.26], [3.632, 7.862, 21.587], [9.691, 3.662, 19.282], [8.906, 9.674, 17.509]]}, "structure_after_r2SCAN": {"cell_angstrom": [10.5, 10.5, 31.0], "elements": "O Si O Si O O Si Si O Si O Si O O O O Si O O O O Si Si O O O Si O O O O O Si O O O O Si O O O O Si O O Si Si Si O O O Si O O Si O O O O O O Si Si O O O O O Si Si Si Si O Hf O O Hf O O O Hf Hf O O O Hf O Hf O Hf O O Hf O O O O Hf O O O O O Hf Hf O O Hf Hf O O Hf Hf O Hf O O Hf O O O O O O O O Hf O Hf O Hf O O O O O O Hf O O O Hf Hf Hf O O O Tc O O O Be O O O Tc O Tc Be O O O O Tc Tc O O O O O Tc O O O O", "tags": "0011100001111100010101111001100101010111011010111111001101100000000000111122222221121211112122221211111121212222222221211112222111221212111121111111111111111111111111111111111", "positions_angstrom": [[10.264, 2.8, 5.278], [2.263, 7.018, 6.822], [0.887, 9.4, 20.126], [6.801, 0.041, 12.143], [2.088, 5.719, 10.59], [3.798, 2.827, 8.067], [10.419, 5.594, 7.318], [8.931, 3.667, 5.787], [3.517, 6.931, 5.819], [7.374, 7.841, 11.92], [6.83, 1.913, 9.485], [3.57, 2.508, 9.653], [7.676, 3.83, 11.234], [3.466, 7.981, 10.629], [2.628, 7.058, 8.403], [5.298, 7.05, 7.643], [6.586, 6.3, 8.235], [7.575, 9.21, 12.788], [7.691, 7.498, 8.3], [8.984, 5.933, 10.036], [1.378, 5.684, 6.639], [1.658, 1.107, 11.46], [4.32, 7.622, 11.953], [9.293, 2.405, 9.797], [2.85, 0.471, 12.28], [4.754, 1.205, 6.126], [3.985, 2.627, 6.463], [6.441, 10.11, 10.605], [10.308, 4.221, 13.567], [5.816, 10.239, 8.096], [1.142, 0.468, 5.908], [8.514, 7.988, 10.775], [9.658, 3.0, 8.348], [3.979, 8.675, 13.096], [2.437, 2.69, 5.914], [2.363, 4.165, 12.683], [10.167, 6.987, 8.094], [7.658, 5.39, 10.822], [4.103, 6.012, 12.235], [1.636, 2.964, 14.922], [7.506, 3.908, 5.0], [0.92, 8.061, 10.235], [5.878, 0.588, 9.469], [3.308, 9.922, 7.218], [0.558, 0.07, 10.864], [5.055, 7.336, 6.056], [0.379, 9.5, 9.692], [9.026, 7.484, 9.21], [6.446, 5.675, 9.754], [5.479, 0.369, 12.958], [9.384, 9.173, 9.17], [3.172, 4.912, 11.487], [1.452, 8.335, 6.314], [1.031, 9.946, 8.315], [2.251, 7.196, 9.942], [4.443, 1.172, 9.911], [5.306, 8.948, 5.832], [2.105, 2.074, 10.21], [7.608, 6.236, 12.255], [5.923, 6.235, 5.19], [10.247, 4.506, 8.5], [1.723, 9.815, 6.893], [6.281, 4.722, 5.762], [6.855, 5.044, 7.251], [4.933, 3.802, 5.834], [8.547, 2.899, 7.169], [9.44, 5.187, 6.096], [0.447, 2.175, 7.763], [0.943, 2.064, 6.193], [4.836, 10.209, 6.791], [1.247, 3.287, 13.381], [7.902, 2.336, 10.628], [5.845, 7.798, 11.496], [6.992, 10.26, 19.504], [0.299, 7.072, 26.284], [0.294, 9.514, 26.345], [9.049, 3.126, 25.922], [2.045, 7.121, 24.325], [3.795, 7.071, 26.282], [2.046, 1.873, 24.341], [2.045, 8.367, 25.914], [0.679, 2.701, 19.975], [0.44, 1.341, 18.229], [9.045, 9.846, 24.532], [9.669, 3.534, 16.186], [5.548, 3.126, 25.923], [3.674, 11.123, 22.681], [5.433, 1.413, 22.149], [5.104, 2.446, 15.843], [1.943, 10.257, 22.023], [5.543, 7.125, 24.324], [4.61, 3.097, 18.427], [0.298, 5.708, 24.807], [2.046, 4.591, 24.526], [7.297, 9.514, 26.347], [0.296, 4.27, 26.341], [7.245, 0.764, 22.751], [9.046, 8.369, 25.915], [5.506, 6.664, 20.587], [0.194, 10.999, 22.633], [6.286, 8.47, 19.1], [7.35, 5.577, 22.681], [7.956, 3.25, 21.833], [9.776, 8.551, 20.964], [3.796, 10.96, 24.823], [0.7, 8.43, 22.355], [9.049, 7.121, 24.328], [9.194, 4.917, 21.974], [7.297, 10.962, 24.825], [5.548, 4.596, 24.528], [7.298, 1.828, 26.3], [2.047, 3.123, 25.923], [0.296, 10.96, 24.824], [9.05, 4.592, 24.524], [7.3, 5.708, 24.804], [0.3, 1.826, 26.3], [3.794, 9.512, 26.343], [9.007, 1.538, 22.148], [3.798, 1.826, 26.298], [3.767, 5.808, 22.679], [1.198, 3.807, 18.201], [6.53, 4.371, 20.098], [7.425, 6.154, 18.606], [5.547, 9.85, 24.536], [7.3, 4.27, 26.338], [5.547, 1.877, 24.341], [5.546, 8.368, 25.914], [-0.366, 0.919, 15.727], [4.438, 8.444, 20.315], [8.46, 10.016, 20.862], [3.796, 5.707, 24.806], [2.045, 9.846, 24.532], [9.245, 8.117, 18.868], [9.047, 1.872, 24.342], [9.066, 6.688, 20.871], [7.294, 7.073, 26.278], [0.641, 9.332, 17.277], [1.829, 10.356, 18.721], [0.447, 5.719, 22.635], [4.974, 3.269, 21.798], [3.796, 4.269, 26.339], [5.542, 5.126, 21.985], [0.917, 2.555, 16.697], [2.076, 6.882, 22.295], [1.982, 1.16, 20.376], [2.894, 6.74, 20.246], [8.962, 8.956, 15.661], [9.19, 6.318, 18.741], [0.613, 6.231, 19.276], [3.457, 9.299, 18.855], [7.647, 2.997, 18.021], [4.072, 10.209, 12.788], [0.778, 2.036, 12.515], [7.843, 1.301, 11.886], [7.908, 2.725, 14.21], [8.892, 3.985, 14.672], [5.423, 10.161, 20.83], [9.651, 10.059, 16.686], [6.466, 6.994, 19.45], [6.596, 1.723, 20.188], [9.191, 1.904, 20.024], [5.647, 11.1, 17.863], [-0.027, 3.165, 21.791], [4.584, 1.856, 17.307], [2.194, 5.432, 19.163], [3.143, 5.57, 17.795], [9.705, 5.986, 17.197], [3.961, 3.824, 10.562], [2.846, 1.317, 17.201], [2.251, 4.161, 20.398], [7.688, 3.146, 19.694], [7.956, 5.339, 14.912], [3.213, 8.635, 21.888], [9.232, 4.473, 19.762], [8.419, 10.508, 17.837]]}, "run_times": ["melt and quench of 2 cells with the learned potential PET-MAD, 64 runs (175 atoms): 2,237 to 7,540 s each on 4 vCPUs (AMD EPYC, Intel Xeon).", "r²SCAN relaxation, 126 runs (175 atoms): 213 to 1,659 s each on 16 vCPUs (AMD EPYC, Intel Xeon).", "HSE06 single point, 3 runs (175 atoms): 982 to 1,616 s each on 16 vCPUs (AMD EPYC, Intel Xeon)."]}